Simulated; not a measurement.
{"formula": "AcCu2Al", "space_group": "R-3m", "property": "plasma frequency and Fermi velocity", "method": {"name": "r²SCAN", "program": "The DFT code and BoltzTraP2 26.3.1", "known_error": "In our tests on 28 metals, its plasma frequencies missed the measured ones by 13% in the median and were mostly too high, most of all in the magnets Fe and FeSn, at 1.7 and 2.6 times the measured."}, "notes": ["BoltzTraP2 interpolated the bands from 264 irreducible k-points. The sums over the Fermi surface are at 300 K, without spin–orbit coupling. The plasma frequency is Drude's, unscreened. All electrons are taken to have one mean free path λ, which isn't calculated. Correlations that make electrons heavier are left out."], "values": {"plasma_frequency_eV": 4.86, "rms_fermi_velocity_1e5_m_per_s": 5.75, "resistivity_times_mean_free_path_1e-16_ohm_m2": 13.7, "lowest_plasma_frequency_eV": 3.75, "highest_plasma_frequency_eV": 5.33, "resistivity_times_mean_free_path_along_best_axis_1e-16_ohm_m2": 12.4, "resistivity_times_mean_free_path_along_worst_axis_1e-16_ohm_m2": 17.5}, "structure": {"cell": {"a": 4.286, "c": 15.965}, "sites": [["Ac", "3a", 0, 0, 0], ["Cu", "6c", 0, 0, 0.193], ["Al", "3b", 0, 0, 0.5]], "relaxed_in": "r²SCAN", "starting_structure": "a calculated one from the Alexandria database"}, "ground_state": {"method": "r²SCAN", "program": "dft", "energy_above_hull_meV_per_atom": 0, "magnetic_order": "none"}, "notes_on_the_results": {"notes": ["The plasma frequency is 5.33 eV in the ab plane and 3.75 along c, with a root mean square of 4.86. On their own k-mesh, these sums have 0.58 states per eV and atom at the Fermi level.", "The resistivity times λ is 12.4 × 10⁻¹⁶ Ω m² in the ab plane and 17.5 along c, with a harmonic mean of 13.7."]}, "run_times": {"this_property": ["r²SCAN single point with band energies, 3 runs (4 atoms, 675 k-points): from 9 s (bands at 133 k-points) to 30 s (bands at 320 k-points) on 4 vCPUs, summing to 51 s.", "BoltzTraP2, band interpolation and Boltzmann transport, 2 runs (4 atoms, 3 bands): 7 s (133 irreducible k-points) and 7 s (264 irreducible k-points) on 4 vCPUs (AMD EPYC).", "Together these used 4.3 vCPU-minutes."]}}